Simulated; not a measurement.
{"formula": "ZrTi2Pd3", "space_group": "P4/mmm", "property": "electric field gradients and quadrupole couplings", "method": {"name": "r²SCAN", "program": "our DFT code", "known_error": "In our tests on 74 crystals, none a known magnet or with a U, 83 quadrupole couplings lay typically 10% from the measured ones, but small ones can be far off, and in four salts with nearly degenerate d orbitals Fe's Mössbauer splittings were mostly 1.6 to 3 times too large."}, "notes": ["The gradients are for atoms at rest. Vzz is the tensor's principal value of largest size. A coupling is the size of eQVzz/h, for the isotope's tabulated quadrupole moment Q (Stone, IAEA, INDC(NDS)-0833, 2021). A site's number counts its element's sites in the structure's order.", "The gradients are those of the magnetic state, whose order, uneven filling of the orbitals or slight distortion can give a site a gradient or an asymmetry that the structure's symmetry forbids. Where it makes a site's atoms differ, the largest is given. An NQR line leaves out the hyperfine field of that order, which would split it.", "The remaining notes are on the crystal's structure and ground state.", "r²SCAN can give a metal moments that are too large, or that the real one lacks, and can choose the wrong order."], "caution": "Some of these results are doubtful; see the notes after them.", "structure": {"cell": {"a": 2.904, "c": 11.606}, "sites": [["Zr", "1a", 0, 0, 0], ["Ti", "2g", 0, 0, 0.3385], ["Pd", "1d", 0.5, 0.5, 0.5], ["Pd", "2h", 0.5, 0.5, 0.182]], "relaxed_in": "r²SCAN", "starting_structure": "a calculated one from the Alexandria database"}, "values": {"sites": {"Zr": {"Vzz_1e21_V_per_m2": -7.44, "asymmetry": 0.0, "isotope": "91Zr", "quadrupole_coupling_size_MHz": 31.7, "highest_NQR_line_MHz": 9.5}, "Ti": {"Vzz_1e21_V_per_m2": 0.88, "asymmetry": 0.0, "Vzz_axis": "along c", "isotope": "49Ti", "quadrupole_coupling_size_MHz": 5.26, "highest_NQR_line_MHz": 1.13}, "Pd1": {"Vzz_1e21_V_per_m2": null}, "Pd2": {"Vzz_1e21_V_per_m2": 0.07, "asymmetry": 0.0, "isotope": "105Pd", "quadrupole_coupling_size_MHz": 1.06, "highest_NQR_line_MHz": 0.318}}}, "ground_state": {"method": "r²SCAN", "program": "our DFT code", "energy_above_hull_meV_per_atom": 84, "magnetic_order": "antiferromagnetic"}, "notes_on_the_results": {"notes": ["In 10²¹ V/m², Vzz comes out as +0.15 (asymmetry 0.00) at Pd1. That isn't given as a value, since it changes much with the k-points.", "The gradient at Pd2 is what is left of large parts that cancel. In our repeats of gradients over 0.3 × 10²¹ V/m² that passed our other checks, our DFT code's and VASP's sizes differed by over a quarter at 3 of 36 sites of Pd and 12 of 55 of Pt.", "At Zr and Pd2, a coarser mesh of k-points may change the gradient by up to a quarter, or by 0.04 × 10²¹ V/m² where it is small."]}, "run_times": {"this_property": ["Our DFT code, r²SCAN single point with electric field gradients, 2 runs (6 atoms, spin-polarised): 54 s (1,936 k-points) and 95 s (3,920 k-points) on 16 vCPUs."]}}